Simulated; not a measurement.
{"step": "AlF3* → AlF2* + F*", "face": "Rh(211)", "about": "Part of a network of reactions for the thermal atomic layer deposition of Rh on itself. The slab was cut from the crystal at rev-vdW-DF2's lattice (a = 3.811 Å), and is 8.4 Å thick, with its lowest 50% of atoms held. It has (111) terraces three atoms wide, between (100) steps. In rev-vdW-DF2's tests of this slab with Cl, CO and an adatom, a finer k-mesh than the energies' moved an energy of adsorption by up to 0.02 eV (1.3%), a wider cell (where the site was the same) by 0.006 eV (0.4%), and more held layers by 0.03 eV (1.7%), where the percentages are of those energies' mean size. The clean slab has no moment in rev-vdW-DF2, but r²SCAN+rVV10 has a magnetic state that is 2 meV an atom lower, which isn't used.", "method": "Plane-wave PAW DFT in our DFT code. rev-vdW-DF2 made the structures and vibrations, from starts that learned potentials proposed, and r²SCAN+rVV10, optB88-vdW and RPBE are single points on those structures. optB88-vdW is close kin to rev-vdW-DF2, so their agreement shows little, and RPBE has no dispersion, so it binds large fragments too weakly. A star marks what is adsorbed. Each fragment is alone in its cell on a clean face, where a film that grows is crowded and rough. Energies are electronic, with no zero-point energy unless they say so. The slab is Rh72, with its lowest 36 atoms held, in a cell of 1.07 nm² by 25 Å, with a dipole correction. Its k-mesh is 2×2 shifted for structures and 3×3 for energies, which are extrapolated from a Gaussian smearing of 0.2 eV. Each energy had a search for lower electronic states. rev-vdW-DF2's also tested for a magnet, and the other methods have spin only where it found one. Wavenumbers are with the slab held still, so by the reduced mass the stretch of a bond to one of its atoms is too low, by up to about half where that atom is much the lighter. Reactants and products are each at their lowest found, and apart, from runs that aren't among those timed here. Free molecules and solids were relaxed in rev-vdW-DF2 too, in cells and meshes of their own, and each method has one cutoff for them and the slab. Atoms count as bonded within 1.22 times the sum of their covalent radii plus 0.1 Å, and hollows of different stacking aren't told apart.", "search": "The learned potential PET-MAD began 18 scans and 40 guesses with the bonds half made, and refined the lowest, which it also tried at 24 other places. Another learned potential climbed from 32 copies of the lowest tops. DFT tried 1 of the lowest paths, and a lower one may exist. Moves between sites and conformers are taken to be faster than the step. One calculator jumped between all these structures, which is the likely cause of any warning on its trajectory's energy.", "known_errors": ["Against 15 barriers of small molecules on Ru, Rh, Ir and NiAl, derived from measurements (three are those of functionals that match molecular beams, one of them RPBE), the mean absolute error was 0.41 eV (46% of the mean size) in rev-vdW-DF2, 0.50 (55%) in r²SCAN+rVV10, 0.35 (39%) in optB88-vdW and 0.16 (18%) in RPBE. On average rev-vdW-DF2 put the 7 from the gas 0.56 eV (77%) too low, the 5 splittings on the surface 0.29 eV (31%) too low and the 3 recombinations 0.28 eV (22%) too high. In rev-vdW-DF2, 29 differences between them of over 0.2 eV (0.87 on average) were 58% off, and 86% had the right sign. So rev-vdW-DF2 missed our pass mark (0.2 eV and 25%, with differences under 50% off and 85% right in sign). RPBE met it. Trends between faces are barely tested. No measured case had a halogen, a precursor or a large ligand, or was on Mo or a silicide.", "In all 26 whole reactions that were checked against tabulated enthalpies (of metal halides, carbonyls and RuO₄), all four methods put the way from the gaseous precursor to the film too far uphill, by a mean 1.6 to 1.9 eV a molecule (47% to 57% of the mean size). Their spread doesn't show this error, and how it's shared among the steps is unknown.", "A random 162 steps were searched again on PET-MAD alone, about three times as hard and from another seed. In rev-vdW-DF2 its top was over 0.1 eV lower (about 14% of a typical barrier) in 24, and that much higher in 11. Only 10 of the lower ones were converged saddles that lead to the products, and those were at most 0.5 eV lower.", "As a test of the program alone, VASP made r²SCAN+rVV10 single points on the same structures for 1099 steps of smaller fragments without spin. Its barriers differed from our DFT code's by a mean 0.004 eV (0.6% of their mean size), and by at most 0.03."], "outcome": "The top is a saddle that was converged on DFT's forces, with a negative curvature along its mode. DFT relaxations from its two sides gave the structures before and after it. Those could stop at 0.05 eV/Å, so either may be a shelf and no true minimum.", "top_above_the_reactants_eV": {"rev-vdW-DF2": 0.73, "r²SCAN+rVV10": 0.82, "optB88-vdW": 0.77, "RPBE": 0.67, "range": "0.15 eV, 20% of their mean size (0.09 eV without RPBE)"}, "top_above_the_free_molecule_eV": {"rev-vdW-DF2": -0.98, "r²SCAN+rVV10": -1.41, "optB88-vdW": -0.98, "RPBE": -0.21, "range": "1.20 eV, 134% of their mean size (0.43 eV without RPBE)", "signs": "agree"}, "reaction_energy_eV": {"rev-vdW-DF2": 0.52, "r²SCAN+rVV10": 0.59, "optB88-vdW": 0.58, "RPBE": 0.42, "range": "0.17 eV, 32% of their mean size (0.07 eV without RPBE)", "signs": "agree"}, "rates": {"about": "By transition-state theory, at kT/h over the highest in free energy of the top and the two sides, with no tunnelling, diffusion or count of equivalent paths. Where two fragments meet, a constant is per site, and is to be multiplied by both coverages. The adsorbate's atoms vibrate harmonically on a rigid slab, with imaginary modes and those under 50 cm⁻¹ raised to that, which understates the entropy of what is loosely bound.", "°C": [200, 300, 400], "forward": {"rev-vdW-DF2_zero_point_change_to_the_top_eV": -0.03, "rev-vdW-DF2_prefactor_over_the_top_at_300_°C_per_s": "8.7e+12", "log10_rate_constant_per_s": {"rev-vdW-DF2": [5.5, 6.8, 7.7], "r²SCAN+rVV10": [4.5, 6.0, 7.1], "optB88-vdW": [5.1, 6.5, 7.5], "RPBE": [6.1, 7.3, 8.2], "range": [1.6, 1.3, 1.1], "range_without_RPBE": [1.0, 0.8, 0.6]}}, "backward": {"rev-vdW-DF2_zero_point_change_to_the_top_eV": -0.01, "rev-vdW-DF2_prefactor_over_the_top_at_300_°C_per_s": "3.4e+12", "log10_rate_constant_per_s": {"rev-vdW-DF2": [10.4, 10.8, 11.0], "r²SCAN+rVV10": [10.1, 10.6, 10.9], "optB88-vdW": [10.7, 11.0, 11.2], "RPBE": [10.0, 10.4, 10.8], "range": [0.7, 0.6, 0.4], "range_without_RPBE": [0.6, 0.4, 0.3]}}, "from_the_gas": {"about": "Of an ideal gas that is trapped at every collision, and then either leaves or takes this step, on 15 sites a nm².", "collisions_per_site_and_s_at_10_Pa": [8800.0, 8000.0, 7400.0], "log10_chance_per_collision": {"rev-vdW-DF2": [0.0, 0.0, 0.0], "r²SCAN+rVV10": [0.0, 0.0, 0.0], "optB88-vdW": [0.0, 0.0, 0.0], "RPBE": [-1.3, -1.5, -1.6], "range": [1.3, 1.5, 1.6], "range_without_RPBE": [0.0, 0.0, 0.0]}}}, "in_rev-vdW-DF2": {"apart": {"AlF3*": "Al to 4 Rh; F to 1 Rh", "AlF2*": "Al to 5 Rh; F to 1 Rh", "F*": "F to 2 Rh"}, "along_the_path": {"before": {"eV_against_the_top_on_the_structures_mesh": -0.69, "parting_Al1–F3_Å": 1.75, "bonded": "Al to 5 Rh; F to 1 Rh (×2)"}, "top": {"eV_against_the_top_on_the_structures_mesh": 0.0, "parting_Al1–F3_Å": 2.56, "bonded": "Al to 3 Rh; F to 2 Rh"}, "after": {"eV_against_the_top_on_the_structures_mesh": -0.11, "parting_Al1–F3_Å": 3.38, "bonded": "Al to 5 Rh; F to 2 Rh; F to 1 Rh"}}, "at_the_top": {"bonds_to_the_slab_Å": {"Al1–Rh(s)": [2.48, 2.73, 2.8], "F3–Rh(s)": [2.12, 2.21]}, "own_bonds_Å": {"Al1–F2": 1.67, "Al1–F4": 1.72}, "bader_charge_e": -0.07, "bader_charges_e": {"Al1": 2.29, "F2": -0.86, "F3": -0.65, "F4": -0.85}, "work_function_eV": {"clean": 5.15, "with_it": 5.92}, "d_band_centre_of_the_bonded_atoms_when_clean_eV": -1.73, "largest_move_of_a_slab_atom_Å": 0.07, "wavenumbers_cm-1": "148i 41 74 96 102 140 159 170 286 364 631 789", "structure_Å": "Al1 0.00 0.00 1.05; F2 1.25 0.26 2.13; F3 0.22 -2.50 1.56; F4 -1.55 0.19 1.77; Rh(s) 0.29 -0.47 -1.37; Rh(s) 0.62 2.10 -0.69; Rh(s) -1.16 -2.23 -0.01; Rh(s) 1.00 -3.89 0.04"}}, "notes": ["No barrier was sought between the gas and its adsorbed state."], "run_times": ["a search for a fragment's poses with the learned potential PET-MAD (76 atoms): 591 s on 16 vCPUs (Intel Xeon).", "a search for a step's saddles with the learned potential PET-MAD (76 atoms): 1,024 s on 16 vCPUs (AMD EPYC).", "rev-vdW-DF2 search for a saddle and its ends in our DFT code, with the learned potential PET-MAD choosing the steps (76 atoms): 405 s on 16 vCPUs (AMD EPYC).", "rev-vdW-DF2 relaxation of a slab in our DFT code (72 atoms): 34 s on 16 vCPUs (AMD EPYC).", "rev-vdW-DF2 single point on a slab in our DFT code, with a search for lower electronic states, 3 runs (72 to 76 atoms): 25 to 363 s each on 16 vCPUs (AMD EPYC).", "r²SCAN+rVV10 single point on a slab in our DFT code, with a search for lower electronic states, 2 runs (72 to 76 atoms): 122 to 185 s each on 16 vCPUs (AMD EPYC).", "optB88-vdW single point on a slab in our DFT code, with a search for lower electronic states, 2 runs (72 to 76 atoms): 38 to 120 s each on 16 vCPUs (AMD EPYC, Intel Xeon).", "RPBE single point on a slab in our DFT code, with a search for lower electronic states, 2 runs (72 to 76 atoms): 29 to 69 s each on 16 vCPUs (AMD EPYC).", "searches for saddles and their ends with a learned potential, and not DFT (76 atoms): 23 s on one shared H100.", "rev-vdW-DF2 force constants of an adsorbate by finite differences in our DFT code (76 atoms): 939 s on 16 vCPUs (Intel Xeon)."]}